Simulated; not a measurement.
{"formula": "FrTaN2", "space_group": "Fd-3m", "property": "spin–orbit splittings at the band edges", "method": {"name": "r²SCAN with spin–orbit coupling", "program": "dft", "known_error": "In our tests on 11 semiconductors with no atom heavier than tellurium, r²SCAN's split-off energies were typically 5% under the measured ones (in Carrier and Wei, arXiv:cond-mat/0403409), while its gaps are usually too narrow, and its spin splittings have had only one test against measurement (Sakano et al., arXiv:1205.3005)."}, "notes": ["The bands, and so the gap, were made self-consistent with spin–orbit coupling, with no atom moved.", "The crystal has an inversion, which with time reversal keeps every level twofold, so no band's spins are split.", "The remaining notes are on the crystal's structure and ground state.", "Nearly all the compounds of Fr from which the hull is built are copies of like elements' compounds, so a missing competing phase is likelier than usual.", "The gap in r²SCAN is typically 20 to 30% too narrow, by our tests."], "values": {"r²SCAN_gap_without_the_coupling_eV": 2.49, "r²SCAN_gap_with_the_coupling_eV": 2.42, "valence_top_at": "L", "conduction_bottom_at": "Γ", "valence_spin_splitting_meV": 0, "valence_spin_splitting_coefficient_α_eV_Å": 0, "conduction_spin_splitting_meV": 0, "conduction_spin_splitting_coefficient_α_eV_Å": 0}, "structure": {"origin_choice": 2, "cell": {"a": 8.913}, "sites": [["Fr", "8a", 0.125, 0.125, 0.125], ["Ta", "8b", 0.375, 0.375, 0.375], ["N", "16d", 0.5, 0.5, 0.5]], "relaxed_in": "r²SCAN", "starting_structure": "a guess, made by putting other elements into another crystal's structure, with its cell estimated from like compounds, by learned potentials and a fit to DFT's volumes"}, "ground_state": {"method": "r²SCAN", "program": "dft", "energy_above_hull_meV_per_atom": 0, "magnetic_order": "none"}, "notes_on_the_results": {"notes": ["Without the coupling, neither edge is a threefold level that lies clear of the other bands, so no split-off energy is given."]}, "run_times": {"this_property": ["r²SCAN+SOC single point with band energies (8 atoms, 4×4×4 k-mesh, with a search for the band edges over many further k-points): 37 s on 16 vCPUs (Intel Xeon)."]}}